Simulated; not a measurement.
{"step": "Ta(CH3OH)(NH2)* → Ta(NH2)* + CH3OH*", "face": "ε-TaN(10-11)", "about": "Part of a network of reactions for the thermal atomic layer deposition of TaN on itself. The slab was cut from the crystal at rev-vdW-DF2's lattice (a = 5.210, c = 2.913 Å), and is 9.2 Å thick, with its lowest 58% of atoms held and N outermost. In rev-vdW-DF2 it had the lowest surface energy of 12 endings with the film's own formula, of 4 low-index faces that aren't polar, each in its smallest cell. In rev-vdW-DF2's tests of this slab with Cl, CO and an adatom, a finer k-mesh than the energies' moved an energy of adsorption by up to 0.02 eV (0.7%), a wider cell (where the site was the same) by 0.006 eV (0.3%), and more held layers by 0.03 eV (1.1%), where the percentages are of those energies' mean size. Vibrations are taken on a rigid slab, so by the reduced mass the stretch of a bond to one of its N, other than H's, can be a quarter or more too low. The film is taken to be this form of the crystal, though it may grow in another, or be amorphous.", "method": "Plane-wave PAW DFT in our DFT code. rev-vdW-DF2 made the structures and vibrations, from starts that learned potentials proposed, and r²SCAN+rVV10, optB88-vdW and RPBE are single points on those structures. optB88-vdW is close kin to rev-vdW-DF2, so their agreement shows little, and RPBE has no dispersion, so it binds large fragments too weakly. A star marks what is adsorbed. Each fragment is alone in its cell on a clean face, where a film that grows is crowded and rough. Energies are electronic, with no zero-point energy unless they say so. The slab is Ta48N48, with its lowest 56 atoms held, in a cell of 1.12 nm² by 27.5 Å, with a dipole correction. Its k-mesh is 2×2 shifted for structures and 3×3 shifted for energies, which are extrapolated from a Gaussian smearing of 0.2 eV. Each energy had a search for lower electronic states. rev-vdW-DF2's also tested for a magnet, and the other methods have spin only where it found one. Wavenumbers are with the slab held still, so by the reduced mass the stretch of a bond to one of its atoms is too low, by up to about half where that atom is much the lighter. Reactants and products are each at their lowest found, and apart, from runs that aren't among those timed here. Atoms count as bonded within 1.22 times the sum of their covalent radii plus 0.1 Å, and hollows of different stacking aren't told apart.", "search": "The learned potential PET-MAD began 18 scans and 40 guesses with the bonds half made, and refined the lowest, which it also tried at 24 other places. Another learned potential climbed from 32 copies of the lowest tops. DFT tried 4 of the lowest paths, and a lower one may exist. Moves between sites and conformers are taken to be faster than the step. One calculator jumped between all these structures, which is the likely cause of any warning on its trajectory's energy.", "known_errors": ["Against 15 barriers of small molecules on Ru, Rh, Ir and NiAl, derived from measurements (three are those of functionals that match molecular beams, one of them RPBE), the mean absolute error was 0.41 eV (46% of the mean size) in rev-vdW-DF2, 0.50 (55%) in r²SCAN+rVV10, 0.35 (39%) in optB88-vdW and 0.16 (18%) in RPBE. On average rev-vdW-DF2 put the 7 from the gas 0.56 eV (77%) too low, the 5 splittings on the surface 0.29 eV (31%) too low and the 3 recombinations 0.28 eV (22%) too high. In rev-vdW-DF2, 29 differences between them of over 0.2 eV (0.87 on average) were 58% off, and 86% had the right sign. So rev-vdW-DF2 missed our pass mark (0.2 eV and 25%, with differences under 50% off and 85% right in sign). RPBE met it. Trends between faces are barely tested. No measured case had a halogen, a precursor or a large ligand, or was on Mo or a silicide.", "In all 26 whole reactions that were checked against tabulated enthalpies (of metal halides, carbonyls and RuO₄), all four methods put the way from the gaseous precursor to the film too far uphill, by a mean 1.6 to 1.9 eV a molecule (47% to 57% of the mean size). Their spread doesn't show this error, and how it's shared among the steps is unknown.", "A random 162 steps were searched again on PET-MAD alone, about three times as hard and from another seed. In rev-vdW-DF2 its top was over 0.1 eV lower (about 14% of a typical barrier) in 24, and that much higher in 11. Only 10 of the lower ones were converged saddles that lead to the products, and those were at most 0.5 eV lower.", "As a test of the program alone, VASP made r²SCAN+rVV10 single points on the same structures for 1099 steps of smaller fragments without spin. Its barriers differed from our DFT code's by a mean 0.004 eV (0.6% of their mean size), and by at most 0.03."], "outcome": "The top is a saddle that was converged on DFT's forces, with a negative curvature along its mode. DFT relaxations from its two sides gave the structures before and after it. Those could stop at 0.05 eV/Å, so either may be a shelf and no true minimum.", "top_above_the_reactants_eV": {"rev-vdW-DF2": 0.73, "r²SCAN+rVV10": 0.75, "optB88-vdW": 0.7, "RPBE": 0.65, "range": "0.10 eV, 14% of their mean size (0.05 eV without RPBE)"}, "reaction_energy_eV": {"rev-vdW-DF2": -0.15, "r²SCAN+rVV10": -0.16, "optB88-vdW": -0.16, "RPBE": -0.03, "range": "0.13 eV, 104% of their mean size (0.01 eV without RPBE)", "signs": "too near zero to tell"}, "rates": {"about": "By transition-state theory, at kT/h over the highest in free energy of the top and the two sides, with no tunnelling, diffusion or count of equivalent paths. Where two fragments meet, a constant is per site, and is to be multiplied by both coverages. The adsorbate's atoms vibrate harmonically on a rigid slab, with imaginary modes and those under 50 cm⁻¹ raised to that, which understates the entropy of what is loosely bound.", "°C": [200, 300, 400], "forward": {"rev-vdW-DF2_zero_point_change_to_the_top_eV": -0.07, "rev-vdW-DF2_prefactor_over_the_top_at_300_°C_per_s": "3.0e+13", "log10_rate_constant_per_s": {"rev-vdW-DF2": [6.3, 7.7, 8.6], "r²SCAN+rVV10": [6.2, 7.5, 8.5], "optB88-vdW": [6.7, 8.0, 8.9], "RPBE": [7.3, 8.4, 9.3], "range": [1.1, 0.9, 0.8], "range_without_RPBE": [0.5, 0.5, 0.4]}}, "backward": {"rev-vdW-DF2_zero_point_change_to_the_top_eV": -0.09, "rev-vdW-DF2_prefactor_over_the_top_at_300_°C_per_s": "3.8e+13", "log10_rate_constant_per_s": {"rev-vdW-DF2": [5.1, 6.6, 7.8], "r²SCAN+rVV10": [4.8, 6.4, 7.6], "optB88-vdW": [5.3, 6.8, 7.9], "RPBE": [7.3, 8.5, 9.3], "range": [2.5, 2.1, 1.7], "range_without_RPBE": [0.5, 0.4, 0.3]}}}, "in_rev-vdW-DF2": {"apart": {"Ta(CH3OH)(NH2)*": "Ta to 2 N and 4 Ta; N to 1 Ta", "Ta(NH2)*": "Ta to 2 N and 4 Ta; N to 1 Ta", "CH3OH*": "O to 1 Ta"}, "along_the_path": {"before": {"eV_against_the_top_on_the_structures_mesh": -0.45, "parting_Ta1–O6_Å": 2.21, "bonded": "Ta to 2 N and 4 Ta"}, "top": {"eV_against_the_top_on_the_structures_mesh": 0.0, "parting_Ta1–O6_Å": 3.22, "bonded": "Ta to 2 N and 4 Ta; O to 1 Ta"}, "after": {"eV_against_the_top_on_the_structures_mesh": -0.79, "parting_Ta1–O6_Å": 4.94, "bonded": "Ta to 2 N and 4 Ta; O to 1 Ta"}}, "at_the_top": {"bonds_to_the_slab_Å": {"Ta1–N(s)": [1.99, 2.08], "Ta1–Ta(s)": [2.86, 2.88, 3.07, 3.43], "O6–Ta(s)": [2.35]}, "own_bonds_Å": {"C2–O6": 1.46, "Ta1–N8": 2.01}, "bader_charge_e": 0.74, "bader_charges_e": {"Ta1": 1.38, "C2": 0.41, "O6": -1.16, "N8": -1.27}, "work_function_eV": {"clean": 4.28, "with_it": 3.37}, "d_band_centre_of_the_bonded_atoms_when_clean_eV": 0.95, "largest_move_of_a_slab_atom_Å": 0.2, "wavenumbers_cm-1": "119i 60 74 96 100 115 129 165 171 179 244 279 306 439 473 603 907 1041 1124 1261 1389 1431 1454 1474 2953 3032 3065 3319 3398 3486", "structure_Å": "Ta1 0.00 0.00 1.01; C2 0.58 3.69 2.52; H3 1.29 4.47 2.83; H4 -0.39 4.14 2.25; H5 0.45 2.94 3.32; O6 1.06 3.03 1.31; H7 2.02 2.82 1.34; N8 0.17 0.05 3.01; H9 1.05 0.20 3.51; H10 -0.58 -0.06 3.70; Ta(s) -1.71 0.27 -1.27; Ta(s) 0.30 -2.42 -0.86; Ta(s) 0.21 2.86 -0.87; N(s) 0.36 0.81 -0.87; Ta(s) 2.45 0.14 -0.49; N(s) -1.22 -1.33 0.17"}}, "run_times": ["a search for a fragment's poses with the learned potential PET-MAD (106 atoms): 1,032 s on 16 vCPUs (AMD EPYC).", "a search for a step's saddles with the learned potential PET-MAD (106 atoms): 1,788 s on 16 vCPUs (AMD EPYC).", "rev-vdW-DF2 search for a saddle and its ends in our DFT code, with the learned potential PET-MAD choosing the steps, 2 runs (106 atoms): 1,151 to 2,323 s each on 16 vCPUs (AMD EPYC).", "rev-vdW-DF2 relaxation of a slab in our DFT code (96 atoms): 72 s on 16 vCPUs (AMD EPYC).", "rev-vdW-DF2 single point on a slab in our DFT code, with a search for lower electronic states, 3 runs (96 to 106 atoms): 88 to 1,519 s each on 16 vCPUs (AMD EPYC, Intel Xeon).", "r²SCAN+rVV10 single point on a slab in our DFT code, with a search for lower electronic states, 2 runs (96 to 106 atoms): 280 to 370 s each on 16 vCPUs (AMD EPYC).", "optB88-vdW single point on a slab in our DFT code, with a search for lower electronic states, 2 runs (96 to 106 atoms): 127 to 605 s each on 16 vCPUs (Intel Xeon).", "RPBE single point on a slab in our DFT code, with a search for lower electronic states, 2 runs (96 to 106 atoms): 103 to 155 s each on 16 vCPUs (AMD EPYC, Intel Xeon).", "searches for saddles and their ends with a learned potential, and not DFT (106 atoms): 37 s on one shared H100.", "rev-vdW-DF2 force constants of an adsorbate by finite differences in our DFT code, 2 runs (106 atoms): 1,545 to 3,397 s each on 16 vCPUs (Intel Xeon)."]}